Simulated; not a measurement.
{"series": "Permittivity and gap: perovskite SrTiO₃ with n times 1 Ba for Sr, with its cations in a quasi-random order, as a (001) film at +1% biaxial strain", "what_changes": "the share", "about": "These values are gathered from the members' own records, and the series may have further members that aren't given here. A pair of members is compared in the methods that have both. The methods disagree on it if two put it in opposite orders, each by more than any stated margin, and it's otherwise too close to tell if one is within that margin. Signs are counted likewise. A percentage is null where the mean size is within the margin. Agreement between methods doesn't show that they're right.", "quantities": [{"quantity": "1000 over the static permittivity normal to the film", "methods_and_checks": [{"for": ["n = 0"], "about": "DFT in VASP at 0 K, in small ordered cells, from structures that the learned potential PET-MAD proposed. Each functional has its own relaxations. A ferroelectric cell's permittivity is that of one frozen domain. So a dopant or strain that makes it more polar can lower it here, and yet raise it at room temperature, by bringing the Curie point nearer. No such permittivity has a check against measurements. Of the checks against measurements that bear on such cells, r²SCAN+rVV10 passed 2 and missed 3, as the members' records say. Undoped SrTiO₃ is slightly ferroelectric here in r²SCAN+rVV10 and PBEsol, but not in the LDA, so a change that undoes this can raise its permittivity. The real crystal isn't polar even when cold, because of its ions' quantum motion, which is left out here."}, {"for": ["n = 1 in 4 formula units, Sr₃BaTi₄O₁₂", "n = 4 in 8 formula units, Sr₄Ba₄Ti₈O₂₄"], "about": "DFT in VASP at 0 K, in small ordered cells, from structures that the learned potential PET-MAD proposed. Each functional has its own relaxations. A ferroelectric cell's permittivity is that of one frozen domain. So a dopant or strain that makes it more polar can lower it here, and yet raise it at room temperature, by bringing the Curie point nearer. No such permittivity has a check against measurements. Of the checks against measurements that bear on such cells, r²SCAN+rVV10 passed 2 and missed 4, as the members' records say. It missed the check of changes with doping and alloying. A doped cell is one arrangement in one shape of cell, either of which can decide the sign of a change. Undoped SrTiO₃ is slightly ferroelectric here in r²SCAN+rVV10 and PBEsol, but not in the LDA, so a change that undoes this can raise its permittivity. The real crystal isn't polar even when cold, because of its ions' quantum motion, which is left out here."}], "members": [{"member": "n = 0", "note": "By formal charges, its ions' shifts give a polarisation in µC/cm² of 17.2 in r²SCAN+rVV10, 19.5 in PBEsol and 14.5 in the LDA. Its own record lists a doubt.", "r²SCAN+rVV10": 4.9, "PBEsol": 4.0, "LDA": 5.8}, {"member": "n = 1 in 4 formula units, Sr₃BaTi₄O₁₂", "note": "By formal charges, its ions' shifts give a polarisation in µC/cm² of 20 in r²SCAN+rVV10, 21.7 in PBEsol and 17.6 in the LDA. Its own record lists a doubt.", "r²SCAN+rVV10": 4.6, "PBEsol": 4.3, "LDA": 5.7}, {"member": "n = 4 in 8 formula units, Sr₄Ba₄Ti₈O₂₄", "note": "As the cell repeats, its added Ba atoms form an endless network of sites under 4 Å apart. By formal charges, its ions' shifts give a polarisation in µC/cm² of 21.8 in r²SCAN+rVV10, 22.7 in PBEsol and 18.7 in the LDA. Its own record lists a doubt.", "r²SCAN+rVV10": 3.3, "PBEsol": 3.2, "LDA": 4.7}], "agreement": {"margin": 0.3, "all methods": {"on_each_member's_sign": {"agree": 3, "disagree": 0}, "on_each_pair's_order": {"agree": 2, "disagree": 0, "too_close_to_tell": 1}}, "PBEsol against r²SCAN+rVV10": {"on_each_member's_sign": {"agree": 3, "disagree": 0}, "on_each_pair's_order": {"agree": 2, "disagree": 0, "too_close_to_tell": 1}, "mean_difference": -0.433, "mean_absolute_difference_as_percent_of_the_mean_size": 10.2, "mean_absolute_difference_in_changes_between_members_as_percent_of_their_mean_size": 50.0}, "LDA against r²SCAN+rVV10": {"on_each_member's_sign": {"agree": 3, "disagree": 0}, "on_each_pair's_order": {"agree": 2, "disagree": 0, "too_close_to_tell": 1}, "mean_difference": 1.13, "mean_absolute_difference_as_percent_of_the_mean_size": 26.6, "mean_absolute_difference_in_changes_between_members_as_percent_of_their_mean_size": 31.3}}}, {"quantity": "1000 over the mean static permittivity", "methods_and_checks": [{"for": ["n = 0"], "about": "DFT in VASP at 0 K, in small ordered cells, from structures that the learned potential PET-MAD proposed. Each functional has its own relaxations. A ferroelectric cell's permittivity is that of one frozen domain. So a dopant or strain that makes it more polar can lower it here, and yet raise it at room temperature, by bringing the Curie point nearer. No such permittivity has a check against measurements. Of the checks against measurements that bear on such cells, r²SCAN+rVV10 passed 2 and missed 3, as the members' records say. Undoped SrTiO₃ is slightly ferroelectric here in r²SCAN+rVV10 and PBEsol, but not in the LDA, so a change that undoes this can raise its permittivity. The real crystal isn't polar even when cold, because of its ions' quantum motion, which is left out here."}, {"for": ["n = 1 in 4 formula units, Sr₃BaTi₄O₁₂", "n = 4 in 8 formula units, Sr₄Ba₄Ti₈O₂₄"], "about": "DFT in VASP at 0 K, in small ordered cells, from structures that the learned potential PET-MAD proposed. Each functional has its own relaxations. A ferroelectric cell's permittivity is that of one frozen domain. So a dopant or strain that makes it more polar can lower it here, and yet raise it at room temperature, by bringing the Curie point nearer. No such permittivity has a check against measurements. Of the checks against measurements that bear on such cells, r²SCAN+rVV10 passed 2 and missed 4, as the members' records say. It missed the check of changes with doping and alloying. A doped cell is one arrangement in one shape of cell, either of which can decide the sign of a change. Undoped SrTiO₃ is slightly ferroelectric here in r²SCAN+rVV10 and PBEsol, but not in the LDA, so a change that undoes this can raise its permittivity. The real crystal isn't polar even when cold, because of its ions' quantum motion, which is left out here."}], "members": [{"member": "n = 0", "note": "By formal charges, its ions' shifts give a polarisation in µC/cm² of 17.2 in r²SCAN+rVV10, 19.5 in PBEsol and 14.5 in the LDA. Its own record lists a doubt.", "r²SCAN+rVV10": 6.4, "PBEsol": 5.9, "LDA": 3.9}, {"member": "n = 1 in 4 formula units, Sr₃BaTi₄O₁₂", "note": "By formal charges, its ions' shifts give a polarisation in µC/cm² of 20 in r²SCAN+rVV10, 21.7 in PBEsol and 17.6 in the LDA. Its own record lists a doubt.", "r²SCAN+rVV10": 8.0, "PBEsol": 7.7, "LDA": 7.4}, {"member": "n = 4 in 8 formula units, Sr₄Ba₄Ti₈O₂₄", "note": "As the cell repeats, its added Ba atoms form an endless network of sites under 4 Å apart. By formal charges, its ions' shifts give a polarisation in µC/cm² of 21.8 in r²SCAN+rVV10, 22.7 in PBEsol and 18.7 in the LDA. Its own record lists a doubt.", "r²SCAN+rVV10": 7.4, "PBEsol": 6.9, "LDA": 8.0}], "agreement": {"margin": 0.3, "all methods": {"on_each_member's_sign": {"agree": 3, "disagree": 0}, "on_each_pair's_order": {"agree": 2, "disagree": 1}}, "PBEsol against r²SCAN+rVV10": {"on_each_member's_sign": {"agree": 3, "disagree": 0}, "on_each_pair's_order": {"agree": 3, "disagree": 0}, "mean_difference": -0.433, "mean_absolute_difference_as_percent_of_the_mean_size": 6.0, "mean_absolute_difference_in_changes_between_members_as_percent_of_their_mean_size": 12.5}, "LDA against r²SCAN+rVV10": {"on_each_member's_sign": {"agree": 3, "disagree": 0}, "on_each_pair's_order": {"agree": 2, "disagree": 1}, "mean_difference": -0.833, "mean_absolute_difference_as_percent_of_the_mean_size": 17.0, "mean_absolute_difference_in_changes_between_members_as_percent_of_their_mean_size": 193.8}}}, {"quantity": "the permittivity between fields of ±1 MV/cm normal to the film", "methods_and_checks": [{"for": ["n = 0"], "about": "DFT in VASP at 0 K, in small ordered cells, from structures that the learned potential PET-MAD proposed. Each functional has its own relaxations. Of the checks against measurements that bear on such cells, r²SCAN+rVV10 passed none and missed 1, as the members' records say."}, {"for": ["n = 1 in 4 formula units, Sr₃BaTi₄O₁₂", "n = 4 in 8 formula units, Sr₄Ba₄Ti₈O₂₄"], "about": "DFT in VASP at 0 K, in small ordered cells, from structures that the learned potential PET-MAD proposed. Each functional has its own relaxations. Of the checks against measurements that bear on such cells, r²SCAN+rVV10 passed none and missed 1, as the members' records say. A doped cell is one arrangement in one shape of cell, either of which can decide the sign of a change."}], "members": [{"member": "n = 0", "note": "Its own record lists a doubt.", "r²SCAN+rVV10": 150.0, "PBEsol": 160.0, "LDA": 139.0}, {"member": "n = 1 in 4 formula units, Sr₃BaTi₄O₁₂", "note": "Its own record lists a doubt.", "r²SCAN+rVV10": 154.0, "PBEsol": 161.0, "LDA": 143.0}, {"member": "n = 4 in 8 formula units, Sr₄Ba₄Ti₈O₂₄", "note": "As the cell repeats, its added Ba atoms form an endless network of sites under 4 Å apart. Its own record lists a doubt.", "r²SCAN+rVV10": 163.0, "PBEsol": 167.0, "LDA": 150.0}], "agreement": {"margin": 4.5, "all methods": {"on_each_member's_sign": {"agree": 3, "disagree": 0}, "on_each_pair's_order": {"agree": 2, "disagree": 0, "too_close_to_tell": 1}}, "PBEsol against r²SCAN+rVV10": {"on_each_member's_sign": {"agree": 3, "disagree": 0}, "on_each_pair's_order": {"agree": 2, "disagree": 0, "too_close_to_tell": 1}, "mean_difference": 7.0, "mean_absolute_difference_as_percent_of_the_mean_size": 4.5, "mean_absolute_difference_in_changes_between_members_as_percent_of_their_mean_size": 46.2}, "LDA against r²SCAN+rVV10": {"on_each_member's_sign": {"agree": 3, "disagree": 0}, "on_each_pair's_order": {"agree": 2, "disagree": 0, "too_close_to_tell": 1}, "mean_difference": -11.7, "mean_absolute_difference_as_percent_of_the_mean_size": 7.5, "mean_absolute_difference_in_changes_between_members_as_percent_of_their_mean_size": 15.4}}}, {"quantity": "the gap, in eV", "methods_and_checks": [{"for": ["n = 0"], "about": "DFT in VASP at 0 K, in small ordered cells, from structures that the learned potential PET-MAD proposed. Each functional has its own relaxations, but for the hybrids and any G₀W₀, which are on the r²SCAN+rVV10 structures. Of the checks against measurements that bear on such cells, HSE06 passed 1 and missed none, as the members' records say."}, {"for": ["n = 1 in 4 formula units, Sr₃BaTi₄O₁₂", "n = 4 in 8 formula units, Sr₄Ba₄Ti₈O₂₄"], "about": "DFT in VASP at 0 K, in small ordered cells, from structures that the learned potential PET-MAD proposed. Each functional has its own relaxations, but for the hybrids and any G₀W₀, which are on the r²SCAN+rVV10 structures. Of the checks against measurements that bear on such cells, HSE06 passed 1 and missed none, as the members' records say. A doped cell is one arrangement in one shape of cell, either of which can decide the sign of a change."}], "members": [{"member": "n = 0", "note": "Its own record lists a doubt.", "r²SCAN+rVV10": 2.5, "PBEsol": 2.17, "LDA": 2.09, "HSE06": 3.62, "dielectric-dependent hybrid": 3.59}, {"member": "n = 1 in 4 formula units, Sr₃BaTi₄O₁₂", "note": "Its own record lists a doubt.", "r²SCAN+rVV10": 2.44, "PBEsol": 2.05, "LDA": 1.98, "HSE06": 3.56, "dielectric-dependent hybrid": 3.54}, {"member": "n = 4 in 8 formula units, Sr₄Ba₄Ti₈O₂₄", "note": "As the cell repeats, its added Ba atoms form an endless network of sites under 4 Å apart. Its own record lists a doubt.", "r²SCAN+rVV10": 2.5, "PBEsol": 2.1, "LDA": 1.99, "HSE06": 3.61, "dielectric-dependent hybrid": 3.6}], "agreement": {"margin": 0.02, "all methods": {"on_each_member's_sign": {"agree": 3, "disagree": 0}, "on_each_pair's_order": {"agree": 1, "disagree": 0, "too_close_to_tell": 2}}, "PBEsol against r²SCAN+rVV10": {"on_each_member's_sign": {"agree": 3, "disagree": 0}, "on_each_pair's_order": {"agree": 2, "disagree": 0, "too_close_to_tell": 1}, "mean_difference": -0.373, "mean_absolute_difference_as_percent_of_the_mean_size": 15.1, "mean_absolute_difference_in_changes_between_members_as_percent_of_their_mean_size": 116.7}, "LDA against r²SCAN+rVV10": {"on_each_member's_sign": {"agree": 3, "disagree": 0}, "on_each_pair's_order": {"agree": 1, "disagree": 0, "too_close_to_tell": 2}, "mean_difference": -0.46, "mean_absolute_difference_as_percent_of_the_mean_size": 18.5, "mean_absolute_difference_in_changes_between_members_as_percent_of_their_mean_size": 166.7}, "HSE06 against r²SCAN+rVV10": {"on_each_member's_sign": {"agree": 3, "disagree": 0}, "on_each_pair's_order": {"agree": 2, "disagree": 0, "too_close_to_tell": 1}, "mean_difference": 1.12, "mean_absolute_difference_as_percent_of_the_mean_size": 45.0, "mean_absolute_difference_in_changes_between_members_as_percent_of_their_mean_size": 16.7}, "dielectric-dependent hybrid against r²SCAN+rVV10": {"on_each_member's_sign": {"agree": 3, "disagree": 0}, "on_each_pair's_order": {"agree": 2, "disagree": 0, "too_close_to_tell": 1}, "mean_difference": 1.1, "mean_absolute_difference_as_percent_of_the_mean_size": 44.2, "mean_absolute_difference_in_changes_between_members_as_percent_of_their_mean_size": 16.7}}}]}